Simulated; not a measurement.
{"formula": "LaAlBr", "space_group": "R-3m", "property": "relaxed structure and formation energy", "method": {"name": "r²SCAN+rVV10", "program": "dft", "known_error": "On layered crystals in our tests, it missed measured formation enthalpies by 0.08 eV per atom and volumes by 1.9% on average. Its competing phases and elements may have used any of our builds. Put on one zero, their energies agreed within 0.13 meV per atom in nine of ten, but about one magnetic run in fifty ended in another state."}, "notes": ["The hull is built from a list of measured and predicted phases of these elements, in the same method. Most of those were relaxed by a learned potential and then loosely by DFT, which in a few left the potential's cell as it was.", "The states at the Fermi level are averaged over about 0.1 eV.", "The formation energy is relative to double hcp La, fcc Al and solid Br₂.", "Our list of phases has no other structure of this formula, so none was compared."], "structure": {"cell": {"a": 4.372, "c": 32.887}, "sites": [["La", "6c", 0, 0, 0.0675], ["Al", "6c", 0, 0, 0.3393], ["Br", "6c", 0, 0, 0.2116]], "relaxed_in": "r²SCAN+rVV10", "before_relaxation": {"source": "a calculated one from the Alexandria database", "space_group": "R-3m", "cell": {"a": 4.389, "c": 34.896}, "sites": [["La", "6c", 0, 0, 0.0635], ["Al", "6c", 0, 0, 0.339], ["Br", "6c", 0, 0, 0.2185]]}}, "values": {"formation_energy_eV_per_atom": -1.324, "energy_above_hull_meV_per_atom": 17, "cohesive_energy_eV_per_atom": 4.48, "band_gap_eV": 0.0, "states_at_fermi_level_per_eV_per_atom": 0.44, "unenhanced_sommerfeld_coefficient_mJ_per_K2_per_mol_of_atoms": 1.03, "density_g_per_cm3": 4.5, "volume_Å3_per_atom": 30.25, "magnetic_order": "none", "dimensions_of_bonding": 2, "is_polar": false, "nearest_neighbours_Å": {"Al–Al": 2.55, "La–Br": 3.09}, "neighbours": {"La": "3 Br at 3.09 Å and 6 Al (3 at 3.24 and 3 at 3.49 Å)", "Al": "3 Al at 2.55 Å and 6 La (3 at 3.24 and 3 at 3.49 Å)", "Br": "3 La at 3.09 Å [BrLa₃ trigonal pyramid]"}, "lowest_mixture_of_other_formulas": [{"formula": "La4Al5Br2", "space_group": "Cmmm", "share_of_atoms": 0.733, "formation_energy_eV_per_atom": -0.992, "structure_is_from": "the Materials Project"}, {"formula": "LaBr3", "space_group": "P6_3/m", "share_of_atoms": 0.267, "formation_energy_eV_per_atom": -2.301, "structure_is_from": "the Materials Project"}], "energy_above_that_mixture_meV_per_atom": 17}, "notes_on_the_results": {"notes": ["DFT reaches this structure both by itself and after a learned potential has taken the relaxation's first steps. No distortion of lower symmetry was looked for, except any that an order of spins or orbitals brings, so the crystal may be unstable against one.", "Through its 3 Br, La shares corners with 6 La (La–Br–La 90°). That count leaves out Al.", "The strongest bonds, judged by their lengths, form layers, and the shortest contact between those is Br–Br at 3.89 Å.", "The relaxed crystal is itself among the listed phases, one from Alexandria.", "No lower state came from starting with parallel or opposed spins."]}, "run_times": {"relaxation_and_ground_state": ["The learned potential PET-MAD, first guess at the structure, which DFT may not use (6 atoms): 8 s on 4 vCPUs (AMD EPYC).", "r²SCAN+rVV10 single point, 8 runs (6 atoms): from 8 s (242 k-points, light settings) to 39 s (242 k-points, spin-polarised, light settings) on 4 vCPUs (Intel Xeon), summing to 2.1 min.", "r²SCAN+rVV10 single point, 4 runs (12 atoms, spin-polarised, light settings): from 11 s (121 k-points) to 13 s (128 k-points) on 16 vCPUs (Intel Xeon), summing to 50 s.", "r²SCAN+rVV10 relaxation, 2 runs (6 atoms): 7 s (578 k-points, 5 steps) and 9 s (338 k-points, 6 steps) on 16 vCPUs (Intel Xeon).", "r²SCAN+rVV10 relaxation (6 atoms, 100 k-points, 6 steps): 12 s on 4 vCPUs (Intel Xeon).", "r²SCAN+rVV10 single point with band energies (6 atoms, 338 k-points, bands at 144 k-points): 8 s on 16 vCPUs (Intel Xeon).", "Together these used 29 vCPU-minutes."]}}